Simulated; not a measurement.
{"film": "amorphous SnO₂", "guest": "Sc", "method": "Plane-wave PAW DFT in our DFT code, at Γ, in fixed periodic cells with one added atom of the guest. Many starts were proposed by a learned potential, and r²SCAN found every structure here, with a cutoff of 330 eV, coarse grids and a held total spin. Energies are single points at those structures, with a free spin and the program's search for lower electronic states, in r²SCAN, r²SCAN+rVV10 and PBEsol at 570 eV, and in HSE06 and DD-PBE0 at 510 eV. (The cutoffs are smooth, and the program's warnings quote their upper ends, 10% higher.) Another method may prefer another site, spin or path than r²SCAN's. DD-PBE0 is PBE0 with 1/ε∞ of exact exchange, here 0.23. A full shell with a wide gap was tested for a magnetic state only in r²SCAN. There is no spin–orbit coupling, and no thermal or zero-point term. A cell's highest filled and lowest empty Kohn–Sham levels are given where they lie at the guest, shifted for its images, which can put them outside the gap.", "cells": "The film is modelled by 6 periodic cells, with no surface, which were chosen from 8 for a low energy and a wide gap. First the learned potential PET-MAD-S 1.6 quenched them from the melt at a median rate of about 60 K/ps, with springs to keep hot anions from pairing. r²SCAN, in an earlier build of our DFT code, then aged each by keeping whichever of over 100 local disturbances lowered it, and r²SCAN+rVV10 relaxed it to zero stress. This record uses 2 of them.", "check_against_measurements": "We found no measured energy of solution or charge level to check these against. Ten ions' bonds in silica, two silicate glasses and As₂Se₃ were a mean of 3.7% from those in X-ray absorption, and mostly too long, which missed our mark of 3%. The measured ions have compensating charges nearby, which these lack, and six are in a glass of another composition.", "known_errors": "Cells scatter by a median 0.14 eV, and in 10 trials another seed's first search moved the stablest energy by a mean of 0.15 eV (each about 6% of a typical one), and at worst by 0.65 eV. In cells four times as large, 9 energies at charge +1 moved by a mean of 0.02 eV (about 1%), 16 at +2 by 0.10 eV (2%), and 10 at higher charges by 0.25 eV (5%), and at worst by 0.53 eV. About a tenth of charged sites have a potential that is centred away from the guest, and can be further off. VASP's r²SCAN, at the same structures, differed from 21 energies of solution by a mean of 0.04 eV (1.5%). A search twice as hard found a site over 0.1 eV lower for 16 of 81 charges, and ended that much higher for 3. Real films have rarer and deeper sites, and other defects, than a few small cells do, and their density may differ.", "film_alone": {"atoms_in_a_cell": {"O": 70, "Sn": 35}, "density_g_per_cm3": 6.86, "r²SCAN_permittivity_at_Γ_as_a_median_of_three_cells": {"static": 14.66, "optical": 4.26}, "gap_at_Γ_eV": {"r²SCAN": 1.22, "r²SCAN+rVV10": 1.19, "PBEsol": 0.62, "HSE06": 2.26, "DD-PBE0": 2.8}}, "definitions": "An energy of solution is that of moving one atom from its own crystal (hcp Sc, relaxed in each semilocal method on a dense mesh), or from the vacuum, to the lowest site found in a cell. Any electrons go to or from the middle of that method's gap. A real contact sets another Fermi level, and each eV higher adds the charge × 1 eV, so a negative energy needn't mean that the metal dissolves. A charge is the whole cell's, and needn't be the guest's oxidation state. Its images are corrected by Kumagai and Oba's scheme. Charges from 0 to +3 were tried. A learned potential relaxed over 100 starts in a cell, in its voids and its bonds, and at each charge r²SCAN relaxed the lowest few and some others. In cell 1 r²SCAN also started from low sites found there for Y, La and Ga. In cell 2 r²SCAN also started from low sites found there for Ni, Co and Au. The guest replaces no atom, so a slow reaction with the film could end lower. A charge has values only if r²SCAN leaves no loose electron, hole or spin in the film in at least half of the cells, though the film's own bonds may take up or give a pair of electrons. A level under 0 or over the gap lies in a band. Two of the film's atoms count as bonded up to 0.33 Å over their covalent radii's sum, unless both are Si, Ge, B or P and they share two or more N, O or C neighbours. A bond is listed as broken or made only if their distance also changes by over 0.5 Å, and a metal's contacts with metals, Si or Ge aren't listed.", "stablest_charge_at_mid-gap": {"r²SCAN": "+3", "r²SCAN+rVV10": "+3", "PBEsol": "+3", "HSE06": "+3", "DD-PBE0": "+3"}, "its_mean_energy_of_solution_eV": {"from_its_crystal": {"r²SCAN": -10.62, "r²SCAN+rVV10": -10.82, "PBEsol": -10.24}, "from_the_free_atom": {"r²SCAN": -14.63, "r²SCAN+rVV10": -15.01, "PBEsol": -14.77, "HSE06": -15.3, "DD-PBE0": -15.28}}, "references'_moments_μB": {"the_free_atom": 1.0, "an_atom_of_its_crystal": {"r²SCAN": 0.7, "r²SCAN+rVV10": 0.7, "PBEsol": 0.0}}, "methods_agree_on": {"the_sign_from_its_crystal": true, "the_sign_from_the_free_atom": true}, "by_charge": {"+3": {"mean_from_its_crystal_eV": {"r²SCAN": -10.62, "r²SCAN+rVV10": -10.82, "PBEsol": -10.24}, "mean_from_the_free_atom_eV": {"r²SCAN": -14.63, "r²SCAN+rVV10": -15.01, "PBEsol": -14.77, "HSE06": -15.3, "DD-PBE0": -15.28}, "r²SCAN_lowest_sites": {"cell 1": {"from_its_crystal_eV": -10.66, "charge_correction_in_that_eV": 0.9, "film's_bonds_changed": {"broken": {"Sn–O": 25}, "made": {"Sn–O": 25}}, "neighbours_Å": "O 2.03, O 2.10, O 2.12, O 2.23, O 2.36, O 2.40, O 2.56, O 2.62", "guest's_Bader_charge_e": 2.16, "cell's_moment_μB": 0, "atoms_within_3.6_Å_of_the_guest_xyz": "O 1.70 -0.80 -0.78; O 1.38 1.48 0.59; O -1.05 -1.43 -1.16; O -0.09 1.48 -1.67; O -2.11 -0.46 0.95; O 0.23 -0.09 2.38; O 0.11 -2.36 0.99; O -1.20 2.00 1.19; Sn -1.88 -2.43 0.43; Sn 1.67 2.45 -1.11; Sn -1.76 0.59 2.66; O -2.81 0.73 -1.46; Sn 1.87 -2.72 -0.09; Sn 0.58 2.95 1.76; O 2.50 -1.72 1.72"}, "cell 2": {"from_its_crystal_eV": -10.57, "charge_correction_in_that_eV": 0.99, "film's_bonds_changed": {"broken": {"Sn–O": 23}, "made": {"Sn–O": 15}}, "neighbours_Å": "O 2.01, O 2.06, O 2.09, O 2.10, O 2.19, O 2.24, O 2.93", "guest's_Bader_charge_e": 2.12, "cell's_moment_μB": 0, "atoms_within_3.6_Å_of_the_guest_xyz": "O -0.29 -1.64 -1.12; O -1.34 0.75 -1.38; O 1.52 0.19 -1.42; O 0.34 1.75 1.12; O -0.59 -1.25 1.69; O 1.73 -1.22 0.71; O -2.79 -0.89 0.22; Sn 0.62 -3.08 -0.09; Sn 3.13 -0.20 -0.31; O -2.23 1.11 1.93; O 0.82 2.65 -1.53; Sn -1.38 -0.96 -2.74; Sn -3.03 1.09 -0.15; Sn 1.14 -1.65 2.67; Sn -0.53 1.85 2.94; O 1.01 0.27 3.36; O 3.06 1.72 0.14; Sn 1.45 3.19 0.33"}}}}, "charges_with_no_value": {"0": "In r²SCAN an electron lies in the film, away from the guest, in most or all of the cells.", "+1": "In r²SCAN an electron lies in the film, away from the guest, in most or all of the cells.", "+2": "In r²SCAN an electron lies in the film, away from the guest, in most or all of the cells."}, "run_times": ["the guest's starting places, by geometry alone, 2 runs: 6 to 7 s each on 4 vCPUs (AMD EPYC 9755).", "relaxations with a learned potential, and not DFT, 16 runs (106 atoms): 5 to 24 s each on one shared H100.", "relaxations at each charge, in r²SCAN at the searches' cutoff, in our DFT code, 2 runs (106 atoms): 41 to 49 s each on one H100.", "relaxations at each charge, in r²SCAN at the searches' cutoff, in our DFT code, 3 runs (106 atoms): 2 to 185 s each on 4 vCPUs (AMD EPYC 9755).", "single points in r²SCAN, then r²SCAN+rVV10, then PBEsol, with the search for lower states, in our DFT code, 4 runs (105 to 106 atoms): 126 to 235 s each on 8 vCPUs (AMD EPYC, AMD EPYC 9755).", "single points in HSE06, then DD-PBE0, with the search for lower states, in our DFT code, 2 runs (105 atoms): 25 to 34 s each on one H200.", "relaxations of the film with the guest taken out, in r²SCAN at the searches' cutoff, in our DFT code, 3 runs (105 atoms): 122 to 279 s each on 4 vCPUs (AMD EPYC 9755).", "single points in r²SCAN, with the search for lower states, in our DFT code, 2 runs (105 atoms): 44 to 52 s each on 8 vCPUs (AMD EPYC 9755).", "single points in HSE06, then DD-PBE0, with the search for lower states, in our DFT code, 2 runs (106 atoms): 28 to 36 s each on one H100.", "the free atom in r²SCAN, in our DFT code (1 atoms): 70 s on 8 vCPUs (AMD EPYC).", "the free atom in r²SCAN+rVV10, in our DFT code (1 atoms): 98 s on 8 vCPUs (AMD EPYC).", "the free atom in PBEsol, in our DFT code (1 atoms): 54 s on 8 vCPUs (AMD EPYC).", "the free atom in HSE06, in our DFT code (1 atoms): 101 s on 8 vCPUs (AMD EPYC).", "the free atom in DD-PBE0, in our DFT code (1 atoms): 98 s on 8 vCPUs (AMD EPYC 9755).", "the guest's own crystal, relaxed in r²SCAN, in our DFT code (2 atoms): 36 s on 8 vCPUs (AMD EPYC).", "the guest's own crystal, relaxed in r²SCAN+rVV10, in our DFT code (2 atoms): 35 s on 8 vCPUs (AMD EPYC).", "the guest's own crystal, relaxed in PBEsol, in our DFT code (2 atoms): 18 s on 8 vCPUs (AMD EPYC)."]}